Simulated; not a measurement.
{"formula": "Ba3TaO6", "space_group": "C2/m", "property": "plasma frequency and Fermi velocity", "method": {"name": "r²SCAN", "program": "The DFT code and BoltzTraP2 26.3.1", "known_error": "In our tests on 28 metals, its plasma frequencies missed the measured ones by 13% in the median and were mostly too high, most of all in the magnets Fe and FeSn, at 1.7 and 2.6 times the measured."}, "notes": ["BoltzTraP2 interpolated the bands from 848 irreducible k-points. The sums over the Fermi surface are at 300 K, without spin–orbit coupling. The plasma frequency is Drude's, unscreened. All electrons are taken to have one mean free path λ, which isn't calculated. Correlations that make electrons heavier are left out.", "These are the figures of the magnetic order that is given, and can change much with that order.", "The remaining notes are on the crystal's structure and ground state.", "Without a U, r²SCAN can turn an insulating oxide or halide with moments into a metal.", "r²SCAN can give a metal moments that are too large, or that the real one lacks, and can choose the wrong order."], "caution": "The crystal's structure or ground state is in some doubt; see the notes after the results.", "values": {"plasma_frequency_eV": 0.78, "rms_fermi_velocity_1e5_m_per_s": 0.96, "resistivity_times_mean_free_path_1e-16_ohm_m2": 84.4, "lowest_plasma_frequency_eV": 0.65, "highest_plasma_frequency_eV": 0.97, "resistivity_times_mean_free_path_along_best_axis_1e-16_ohm_m2": 59.3, "resistivity_times_mean_free_path_along_worst_axis_1e-16_ohm_m2": 110, "spin_polarisation_of_current_percent": -100}, "structure": {"cell": {"a": 10.619, "b": 6.17, "c": 6.361, "beta": 122.88}, "sites": [["Ba", "2a", 0, 0, 0], ["Ba", "4i", 0.2412, 0, 0.7218], ["Ta", "2d", 0, 0.5, 0.5], ["O", "4i", 0.2928, 0, 0.1888], ["O", "8j", 0.064, 0.2738, 0.3538]], "relaxed_in": "r²SCAN", "starting_structure": "a calculated one from the Alexandria database"}, "ground_state": {"method": "r²SCAN", "program": "dft", "energy_above_hull_meV_per_atom": 104, "magnetic_order": "ferromagnetic", "kind_of_order_is_decided_in_this_method": false}, "notes_on_the_results": {"notes": ["The plasma frequency is 0.97 eV at 18° from the normal to the ab plane, 0.67 at 18° from a and 0.65 along b, with a root mean square of 0.78.", "The resistivity times λ is 59.3 × 10⁻¹⁶ Ω m² at 19° from the normal to the ab plane, 104 along b and 110 at 19° from a, with a harmonic mean of 84.4.", "The mean plasma frequency is 0.01 eV for the majority spin and 0.78 eV for the minority spin, which add in squares. In these sums the two spins have 0.00 and 0.44 states per eV and atom. With one relaxation time, the current's spin polarisation is 100%, in favour of the minority spin.", "The remaining notes are on the crystal's structure and ground state.", "The magnetic order is undecided, since the lowest states are too close to rank with confidence."]}, "run_times": {"this_property": ["r²SCAN single point with band energies, 5 runs (10 atoms, 8×8×8 k-mesh, spin-polarised): from 28 s (bands at 121 k-points) to 42 s (bands at 848 k-points) on 16 vCPUs (AMD EPYC), summing to 2.7 min.", "BoltzTraP2, band interpolation and Boltzmann transport, 3 runs (10 atoms): from 4 s (9 bands, 121 irreducible k-points) to 6 s (10 bands, 848 irreducible k-points) on 4 vCPUs (Intel Xeon), summing to 15 s.", "Together these used 45 vCPU-minutes."]}}